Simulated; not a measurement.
{"formula": "Nb2Ru", "space_group": "P-3m1", "property": "surface energy and work function", "of": {"face": "(0 0 0 1)", "terminations": ["Nb, with Ru at 0.90 Å, Nb at 1.84 Å and Nb at 2.76 Å beneath it as cut", "Ru, with Nb at 0.94 Å and Nb at 1.86 Å beneath it as cut"]}, "method": {"name": "r²SCAN on a slab", "program": "dft", "known_error": "In our r²SCAN tests, work functions were 0.2 eV too low on average and up to 0.7 (37 faces of 16 crystals), and five elements' mean surface energies within 21% of measurement; compounds' are untested."}, "notes": ["The surface stress is rough: in our test on one face of a metal, it went from 0.8 to 1.9 N/m with the mesh and the thickness.", "The cut breaks 28.2 Nb–Ru (2.74 to 2.76 Å), 22.5 Nb–Nb (2.76 to 3.20 Å) and 16.9 Ru–Ru (3.17 Å) bonds per nm², for the two new faces together.", "The slab's two sides differ, so its energy and stress are their means, and any pair of numbers is in the order of the terminations.", "The slab is bare and stoichiometric. A learned potential (PET-OMat) chose its cut and starting positions, from which r²SCAN relaxed it, with its middle held. A reconstruction may have been missed, and no other thickness was tried."], "structure": {"cell": {"a": 4.529, "c": 5.524}, "sites": [["Nb", "1a", 0, 0, 0], ["Nb", "1b", 0, 0, 0.5], ["Nb", "2d", "1/3", "2/3", 0.1674], ["Ru", "2d", "1/3", "2/3", 0.6627]], "relaxed_in": "r²SCAN", "starting_structure": "a calculated one from the Open Quantum Materials Database", "slab": {"atoms": 18, "thickness_A": 16.6, "surface_cell": {"a": 4.53, "b": 4.53, "gamma": 120.0}}}, "values": {"mean_surface_energy_J_per_m2": 2.64, "work_function_eV": [3.64, 4.35], "mean_tensile_surface_stress_averaged_over_directions_N_per_m": 1.2, "outer_atoms_move_out_from_slab_middle_A": [{"Nb": -0.2}, {"Ru": -0.41}]}, "ground_state": {"method": "r²SCAN", "program": "dft", "energy_above_hull_meV_per_atom": 0, "magnetic_order": "none"}, "run_times": {"this_property": ["The learned potential PET-OMat, first guess at the structure, which DFT may not use (6 atoms): 11 s on 4 vCPUs (AMD EPYC).", "The learned potential PET-OMat, screening and relaxations of candidate slabs, 4 runs (at most 112 atoms): from 18 s (1 face) to 2.3 min (14 faces) on 16 vCPUs, summing to 3.7 min.", "r²SCAN relaxation in a fixed cell, 3 runs (cell with vacuum, 6 steps): from 19 s (18 atoms, 64 k-points) to 55 s (24 atoms, 56 k-points) on 16 vCPUs, summing to 1.7 min.", "r²SCAN single point, 3 runs (cell with vacuum): from 16 s (18 atoms, 144 k-points) to 55 s (24 atoms, 120 k-points) on 16 vCPUs (Intel Xeon), summing to 2.0 min.", "r²SCAN single point, 3 runs (6 atoms): from 21 s (12×12×12 k-mesh) to 1.8 min (2,040 k-points) on 4 vCPUs (Intel Xeon), summing to 3.6 min.", "Together these used 2.2 vCPU-hours.", "These runs were for 3 cuts of its faces together."]}}